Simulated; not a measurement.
{"title": "On fluorinated monoclinic ZrO₂(-111), with 18.0 F per nm², one Zr atom takes 4 H in exchange for the surface's halide", "sort": "ligand exchange", "process": "A model of a step in thermal atomic layer etching. Materials and reagents are varied systematically, so this pair needn't be a known or workable etch.", "surface": "fluorinated monoclinic ZrO₂(-111), with 18.0 F per nm². The reacting atom is one of the top Zr atoms, chosen for its bonds to F. As prepared it has 5 F and 3 O as neighbours, of which 1 F is terminal. But the starting surface here is a rebuilt form that a search found, 0.85 eV below the prepared one in r²SCAN+rVV10, in which the Zr atom has already come out onto the surface, 6.4 Å from its site, and has 6 F as neighbours. An O and an F have also traded sites 8 Å from that atom, which gives 0.2 eV of that gain.", "notation": "Each energy is that of its equation's right side less the left, so it's negative where energy is released. What isn't in square brackets is a gas.", "series": [{"series": "On fluorides and fluorinated surfaces, a metal atom takes 4 H in exchange for the surface's halide", "what_changes": "the surface", "here": "fluorinated monoclinic ZrO₂(-111), with 18.0 F per nm²"}, {"series": "On fluorinated monoclinic ZrO₂(-111), with 18.0 F per nm², one Zr atom takes 4 of an anionic ligand in exchange for the surface's halide", "what_changes": "the ligand", "here": "H"}, {"series": "On fluorinated monoclinic ZrO₂(-111), with 18.0 F per nm², one Zr atom takes one H after another", "what_changes": "their number", "here": 4}, {"series": "On fluorides and fluorinated surfaces, a metal atom takes as many H as its valence", "what_changes": "the surface", "here": "fluorinated monoclinic ZrO₂(-111), with 18.0 F per nm²"}], "method": {"slab": "The slab was cut from the bulk crystal, with 3 trilayers, of which the lowest is held. Some of the top layer's O were each exchanged for two F, at places that were sought with the learned potential PET-MAD and ranked in r²SCAN+rVV10. That layer is an oxyfluoride, with about a quarter of the F below the surface. Its back has the same ending, which is held too. For this record DFT relaxed all but the 48 held atoms of the slab's 132 (Zr₃₆O₄₈F₄₈), in a periodic cell of 11.97 by 12.18 Å at 114° (1.33 nm²) that is 30 Å high.", "dft": "Plane-wave PAW DFT in our DFT code, with a cutoff of 570 eV (around which the plane waves fade out), the Γ point alone, Gaussian smearing of 0.02 eV and a dipole correction. Each gas is one molecule in a box, at the same cutoff. Structures were converged on r²SCAN+rVV10's own forces, to 0.03 eV/Å unless a doubt says otherwise, by our optimiser, in which a learned potential only chooses the next point. Each energy is then a single point with a search for lower electronic states, magnetic ones included. The values in HSE06-D3(BJ), rev-vdW-DF2, RPBE and ωB97M-V are such single points on r²SCAN+rVV10's structures, and not those methods' own minima or saddles. RPBE has no dispersion term, so can put a state that dispersion binds, as it does a large adsorbed molecule, far too high.", "search": "Each changed surface was searched with the potential PET-MAD-S 1.6, learned from r²SCAN without spin, with D3(BJ) added, in 432 to 768 relaxations from random starts, short hot dynamics, ligands placed anew and hops of anions. Only forms in which every ligand is whole and bonded to the reacting atom, and no other metal atom has moved by over 1.6 Å, were counted. Those counts include a deeper search, from new starts and with more moves of anions, for the starting surface, the surface with 3 H on its Zr atom and 3 F fewer, the surface with 4 H on its Zr atom and 4 F fewer and the surface without its Zr atom and 4 F. The prepared surface stays the start unless DFT puts another form over 0.1 eV lower. A further search began from a form of the state before that DFT had relaxed. The vacancy was also searched without the limit on moves, which found nothing over 0.1 eV below the given form. More starts were then made from these states' forms and their relatives' (with other ligands, or more or fewer, on this slab or a like one), and most were first relaxed and ranked with a second learned potential. Such a start led DFT to the given form of [the starting surface] and [the surface without its Zr atom and 4 F]. This record's counts and times leave out that ranking, and the starts that weren't kept. Molecules' shapes and spins were searched with the learned potential OrbMol-v2. DFT relaxed the lowest one or few of each, and its own lowest is given. A lower form may exist."}, "known_errors": ["This sort missed our check against the temperatures at which chlorosilanes and TiCl₄ begin to etch fluoride powders, which tests only an order. Over 17 cases, the energy of an atom's whole removal from one flat face in r²SCAN+rVV10 put 28 of 38 like pairs (74%) in the measured order, where the mark was 75% and chance gives 50%. Those cases rest on seven slabs, and no other ligand or sort of surface was tested.", "A search with twice the effort and another seed led DFT to a form of one of the changed surfaces over 0.1 eV lower in 11 of 46 repeated cases (by up to 1.33 eV). Those repeats were made without any deeper search. On halides, slabs with 1.5 to 2.1 times the atoms changed 12 cases' energies by 0.076 eV on average (2.1% of their mean size), and by at most 0.22. VASP, on the same structures and where it found the same total moments, changed 26 cases' energies by 0.035 eV on average (1.3% of their mean size), and by at most 0.18. A finer k-mesh changed 24 cases' energies by 0.007 eV on average (0.2% of their mean size), and by at most 0.08.", "With two or more ligands on the atom, one search alone can miss a far lower form. ", "Molecules and crystals passed our check of the changes between like cases, against measured or tabulated enthalpies, which include the vibrations that these energies lack. r²SCAN+rVV10's mean errors, with their shares of the enthalpies' mean size, were 0.17 eV (5%) for 19 sublimations of halides, 0.10 eV (9%) for 13 gaseous dimers and adducts, 0.31 eV (33%) for 9 gas reactions that each exchange two to four F for Cl (half of it from InF₃ alone) and 0.33 eV (35%) for 4 reactions that form gaseous acetylacetonates. In the first two groups its values mostly lie above the enthalpies. On r²SCAN+rVV10's structures the four shares were 4, 8, 50 and 52% in HSE06-D3(BJ); 11, 10, 39 and 46% in rev-vdW-DF2; 43, 42, 41 and 53% in RPBE; 4, 5, 35 and 24% in ωB97M-V.", "Energies are electronic ones, extrapolated to no smearing, with no zero-point, thermal or entropy terms and no spin–orbit coupling. They hold for this slab and coverage, and the slab's size wasn't varied for this case.", "These are differences between minima. No barrier was calculated, nor any decomposition of the ligands, and each gas is the one written molecule, though some would condense or form larger ones."], "doubts": ["Some of these results are doubtful; see the notes after them."], "values": [{"quantity": "energy to take up the last ligand from its acid", "definition": "[the surface with 3 H on its Zr atom and 3 F fewer] + H₂ → [the surface with 4 H on its Zr atom and 4 F fewer] + HF", "eV": {"r²SCAN+rVV10": 2.13, "HSE06-D3(BJ)": 1.91, "rev-vdW-DF2": 2.09, "RPBE": 2.0, "ωB97M-V": 1.98}, "agreement": "The 4 methods with dispersion agree on the sign, and span 0.22 eV, or 10% of r²SCAN+rVV10's value. RPBE, without dispersion, has the same sign as r²SCAN+rVV10."}, {"quantity": "energy for the atom to leave with its ligands", "definition": "[the surface with 4 H on its Zr atom and 4 F fewer] → [the surface without its Zr atom and 4 F] + ZrH₄", "eV": {"r²SCAN+rVV10": 4.26, "HSE06-D3(BJ)": 4.31, "rev-vdW-DF2": 3.71, "ωB97M-V": 4.09}}, {"quantity": "energy for the atom to leave as its plain halide", "definition": "[the starting surface] → [the surface without its Zr atom and 4 F] + ZrF₄", "eV": {"r²SCAN+rVV10": 2.66, "HSE06-D3(BJ)": 2.46, "rev-vdW-DF2": 2.09, "RPBE": 0.89, "ωB97M-V": 2.71}, "agreement": "The 4 methods with dispersion agree on the sign, and span 0.62 eV, or 23% of r²SCAN+rVV10's value. RPBE, without dispersion, has the same sign as r²SCAN+rVV10."}, {"quantity": "energy of the whole removal from this site", "definition": "[the starting surface] + 4 H₂ → [the surface without its Zr atom and 4 F] + ZrH₄ + 4 HF", "eV": {"r²SCAN+rVV10": 12.35, "HSE06-D3(BJ)": 11.4, "rev-vdW-DF2": 11.65, "RPBE": 10.01, "ωB97M-V": 11.88}, "agreement": "The 4 methods with dispersion agree on the sign, and span 0.95 eV, or 8% of r²SCAN+rVV10's value. RPBE, without dispersion, has the same sign as r²SCAN+rVV10."}, {"quantity": "energy to take up the last ligand from another reagent", "definition": "[the surface with 3 H on its Zr atom and 3 F fewer] + SiH₄ → [the surface with 4 H on its Zr atom and 4 F fewer] + SiH₃F", "eV": {"r²SCAN+rVV10": 0.98, "HSE06-D3(BJ)": 0.91, "rev-vdW-DF2": 0.99, "RPBE": 1.03, "ωB97M-V": 0.88}, "agreement": "The 4 methods with dispersion agree on the sign, and span 0.11 eV, or 11% of r²SCAN+rVV10's value. RPBE, without dispersion, has the same sign as r²SCAN+rVV10."}, {"quantity": "energy of the whole removal from this site by that reagent", "definition": "[the starting surface] + 4 SiH₄ → [the surface without its Zr atom and 4 F] + ZrH₄ + 4 SiH₃F", "eV": {"r²SCAN+rVV10": 7.72, "HSE06-D3(BJ)": 7.41, "rev-vdW-DF2": 7.25, "RPBE": 6.12, "ωB97M-V": 7.47}, "agreement": "The 4 methods with dispersion agree on the sign, and span 0.47 eV, or 6% of r²SCAN+rVV10's value. RPBE, without dispersion, has the same sign as r²SCAN+rVV10."}], "notes": ["In the search for the surface with 3 H on its Zr atom and 3 F fewer, the learned potential met a form 2.83 eV below its own lowest, in which a ligand broke up or bonded to another atom than a metal's, and which DFT didn't calculate. That potential is unreliable where electrons pass to such a metal: it put a hydride on ZrF₄ 2.2 eV lower with its H moved to an F, which in r²SCAN+rVV10 is 2.7 eV higher.", "With 3 H, a form with a ligand on a neighbouring atom may lie lower.", "With 3 H, 1 H lies under the surface, and no way there was calculated. So that state's energy isn't that of binding on top.", "With 3 H, 2 of the surface's own O have changed site. That state's energy includes this, on which the methods can differ much.", "With 3 H, the Zr atom has sunk back towards the slab, which undoes part of the rebuilding.", "In the search for the surface with 4 H on its Zr atom and 4 F fewer, the learned potential met a form 2.30 eV below its own lowest, in which a ligand broke up or bonded to another atom than a metal's, and which DFT didn't calculate. That potential is unreliable where electrons pass to such a metal: it put a hydride on ZrF₄ 2.2 eV lower with its H moved to an F, which in r²SCAN+rVV10 is 2.7 eV higher.", "With 4 H, a form with a ligand on a neighbouring atom may lie lower.", "With 4 H, 1 H lies under the surface, and no way there was calculated. So that state's energy isn't that of binding on top.", "With 4 H, 2 of the surface's own O have changed site. That state's energy includes this, on which the methods can differ much.", "With 4 H, the Zr atom has sunk back towards the slab, which undoes part of the rebuilding."], "states": {"about": "All of these are r²SCAN+rVV10's, unless a key names another method. An atom's number is its place in the cell, and a bonded neighbour is any atom within about 1.3 times the sum of the covalent radii. A slab's gap and edges are those of the whole thin slab at its k-points, surface states and underside included, so they aren't the material's own. Where a molecule has no bound empty level, its LUMO is a state of its box. The dipole is the whole cell's, and is positive where its positive end is on top. Numbers differ from state to state. Positions are those of the reacting atom, its ligands and their bonded neighbours, or of the atoms around a vacancy, with the vacuum along +z.", "each": [{"state": "the starting surface", "formula": "Zr₃₆O₄₈F₄₈", "other_starts_relaxed_by_dft_lie_higher_by_eV": [0.19, 0.33, 0.33, 0.37, 0.37, 0.43, 0.43, 0.85], "bonded_neighbours_Å": {"Zr112": "F128 1.89, F131 1.89, F95 1.90, F124 2.22, F130 2.22, F127 2.24"}, "bonds_that_tie_it_to_the_surface_Å": {"Zr112": [2.22, 2.22, 2.24]}, "bader_charges_e": {"Zr112": 2.82}, "gap_eV": {"r²SCAN+rVV10": 4.6, "HSE06-D3(BJ)": 5.74}, "band_edges_from_the_vacuum_eV": {"r²SCAN+rVV10": {"highest_filled": -9.79, "lowest_empty": -5.18}, "HSE06-D3(BJ)": {"highest_filled": -10.65, "lowest_empty": -4.91}}, "dipole_e_Å": -0.2, "positions_Å": "F95 0.27 -3.77 18.82; Zr112 -0.48 -2.16 18.16; F124 -1.20 -0.70 16.65; F127 0.88 -2.41 16.40; F128 -1.99 -1.82 19.26; F130 -1.85 -3.40 16.92; F131 0.73 -0.84 18.77"}, {"state": "the surface with 3 H on its Zr atom and 3 F fewer", "formula": "Zr₃₆H₃O₄₈F₄₅", "other_starts_relaxed_by_dft_lie_higher_by_eV": [0.47, 0.48, 0.49, 0.61, 0.8, 0.8, 0.92, 0.93], "bonded_neighbours_Å": {"Zr111": "F122 1.86, F101 2.16, F117 2.16, F128 2.36, O108 2.01, H132 2.06, H131 2.09, H130 2.20"}, "bonds_that_tie_it_to_the_surface_Å": {"Zr111": [2.01, 2.16, 2.16, 2.36]}, "ligands'_bonds_to_metal_atoms_Å": ["H: H130–Zr67 2.19, H130–Zr97 2.15, H130–Zr111 2.20", "H: H131–Zr97 2.24, H131–Zr106 2.11, H131–Zr111 2.09", "H: H132–Zr97 2.04, H132–Zr104 2.04, H132–Zr111 2.06"], "rise_from_its_starting_place_Å": -2.89, "bader_charges_e": {"Zr111": 2.64, "H130": -0.6, "H131": -0.54, "H132": -0.59, "sum over the ligands": -1.73}, "gap_eV": {"r²SCAN+rVV10": 4.39, "HSE06-D3(BJ)": 5.36}, "dipole_e_Å": -0.26}, {"state": "the surface with 4 H on its Zr atom and 4 F fewer", "formula": "Zr₃₆H₄O₄₈F₄₄", "other_starts_relaxed_by_dft_lie_higher_by_eV": [0.02, 0.17, 0.17, 0.69, 0.88, 0.88, 0.88], "bonded_neighbours_Å": {"Zr111": "H132 1.80, H131 2.02, H130 2.05, H129 2.27, O108 2.05, F117 2.20, F101 2.20, F127 2.37, F122 2.38"}, "bonds_that_tie_it_to_the_surface_Å": {"Zr111": [2.05, 2.2, 2.2, 2.37, 2.38]}, "ligands'_bonds_to_metal_atoms_Å": ["H: H129–Zr67 2.14, H129–Zr97 2.16, H129–Zr111 2.27", "H: H130–Zr97 2.22, H130–Zr106 2.24, H130–Zr111 2.05", "H: H131–Zr97 1.97, H131–Zr104 2.00, H131–Zr111 2.02", "H: H132–Zr111 1.80"], "rise_from_its_starting_place_Å": -2.95, "bader_charges_e": {"Zr111": 2.45, "H129": -0.58, "H130": -0.55, "H131": -0.57, "H132": -0.4, "sum over the ligands": -2.1}, "gap_eV": {"r²SCAN+rVV10": 3.34, "HSE06-D3(BJ)": 4.27}, "band_edges_from_the_vacuum_eV": {"r²SCAN+rVV10": {"highest_filled": -8.49, "lowest_empty": -5.16}, "HSE06-D3(BJ)": {"highest_filled": -9.16, "lowest_empty": -4.88}}, "dipole_e_Å": -0.17}, {"state": "H₂", "formula": "H₂", "bonded_neighbours_Å": {"H1": "H2 0.74"}, "bader_charges_e": {"H1": 0.0, "H2": 0.0}}, {"state": "HF", "formula": "HF", "bonded_neighbours_Å": {"H1": "F2 0.92"}, "bader_charges_e": {"H1": 0.72, "F2": -0.72}}, {"state": "the surface without its Zr atom and 4 F", "formula": "Zr₃₅O₄₈F₄₄", "other_starts_relaxed_by_dft_lie_higher_by_eV": [0.06, 0.09, 0.1, 0.12, 0.15, 1.17, 1.21, 1.3, 1.33, 1.37], "bonded_neighbours_Å": {"F123": "Zr105 1.89", "F126": "Zr111 1.89", "F121": "Zr102 1.89", "Zr105": "F123 1.89, F99 2.23, O92 2.12, O109 2.15, O89 2.19, O86 2.23, O79 2.25", "F124": "Zr106 1.90", "Zr112": "F127 1.88, F117 2.12, F100 2.24, F114 2.41, O85 2.06, O109 2.15, O89 2.16", "Zr106": "F124 1.90, F119 2.19, O88 2.11, O108 2.13, O85 2.16, O91 2.25, O80 2.30"}, "gap_eV": {"r²SCAN+rVV10": 4.55, "HSE06-D3(BJ)": 5.69}, "dipole_e_Å": 0.01, "positions_Å": "Zr105 8.45 9.46 14.56; Zr106 14.61 13.20 14.60; Zr112 11.37 10.92 15.24; F121 5.50 10.90 16.69; F123 8.24 9.57 16.44; F124 14.81 12.93 16.47; F126 4.81 7.33 17.01"}, {"state": "ZrH₄", "formula": "ZrH₄", "bonded_neighbours_Å": {"Zr1": "H3 1.85, H5 1.85, H2 1.85, H4 1.85"}, "bader_charges_e": {"Zr1": 2.16, "H2": -0.54, "H3": -0.54, "H4": -0.54, "H5": -0.54}, "homo_lumo_gap_eV": {"r²SCAN+rVV10": 4.26, "HSE06-D3(BJ)": 5.3}, "positions_Å": "Zr1 8.04 8.03 7.96; H2 7.31 6.70 6.91; H3 9.29 7.28 9.10; H4 6.71 8.83 8.95; H5 8.86 9.29 6.89"}, {"state": "ZrF₄", "formula": "ZrF₄", "bonded_neighbours_Å": {"Zr1": "F5 1.90, F3 1.90, F2 1.90, F4 1.90"}, "bader_charges_e": {"Zr1": 2.75, "F5": -0.69}}, {"state": "SiH₄", "formula": "SiH₄", "bonded_neighbours_Å": {"Si1": "H2 1.48, H4 1.48, H3 1.48, H5 1.48"}, "bader_charges_e": {"Si1": 2.77, "H5": -0.69}}, {"state": "SiH₃F", "formula": "SiH₃F", "bonded_neighbours_Å": {"Si1": "H3 1.48, H2 1.48, H4 1.48, F5 1.60"}, "bader_charges_e": {"Si1": 2.96, "H4": -0.7, "F5": -0.87}}]}, "notes_on_the_results": {"doubts": ["In the surface with 3 H on its Zr atom and 3 F fewer, 6 atoms that lay over 6 Å from the site have moved by over 0.9 Å, so its energy includes a wider rearrangement, and may depend on the cell.", "In the surface with 4 H on its Zr atom and 4 F fewer, 6 atoms that lay over 6 Å from the site have moved by over 0.9 Å, so its energy includes a wider rearrangement, and may depend on the cell."]}, "run_times": ["r²SCAN+rVV10 relaxation in our DFT code, with the learned potential PET-MAD choosing the steps, 66 runs (127 to 132 atoms): 41 to 996 s each on 16 vCPUs (AMD EPYC, AMD EPYC 9755, Intel Xeon).", "r²SCAN+rVV10 single point in our DFT code, with a search for lower electronic states, 66 runs (127 to 132 atoms): 79 to 524 s each on 16 vCPUs (AMD EPYC, AMD EPYC 9755, Intel Xeon, Intel Xeon 6975P-C, Intel Xeon Platinum 8488C).", "search for low forms with the learned potential PET-MAD and D3(BJ), 18 runs (127 to 132 atoms): 992 to 7,265 s each on 16 vCPUs (AMD EPYC, Intel Xeon).", "search for low forms with the learned potential PET-MAD and D3(BJ), 2 runs (132 atoms): 2,909 to 4,368 s each on 32 vCPUs (AMD EPYC, Intel Xeon).", "rev-vdW-DF2 single point in our DFT code, with a search for lower electronic states, 5 runs (127 to 132 atoms): 92 to 199 s each on 16 vCPUs (AMD EPYC 9755, Intel Xeon, Intel Xeon 6975P-C).", "RPBE single point in our DFT code, with a search for lower electronic states, 5 runs (127 to 132 atoms): 75 to 87 s each on 16 vCPUs (AMD EPYC, AMD EPYC 9755).", "HSE06-D3(BJ) single point in our DFT code, with a search for lower electronic states, 5 runs (127 to 132 atoms): 18 to 19 s each on one H100.", "ωB97M-V single point in our DFT code, with a search for lower electronic states, 5 runs (127 to 132 atoms): 46 to 56 s each on one H100.", "search for a molecule's low forms with the learned potential OrbMol-v2, 6 runs (2 to 5 atoms): 13 to 16 s each on 8 vCPUs (AMD EPYC, Intel Xeon).", "r²SCAN+rVV10 relaxation of a molecule in our DFT code, with the learned potential OrbMol-v2 choosing the steps, 6 runs (2 to 5 atoms): 10 to 42 s each on 16 vCPUs (AMD EPYC, Intel Xeon).", "r²SCAN+rVV10 single point of a molecule in our DFT code, with a search for lower electronic states, 6 runs (2 to 5 atoms): 32 to 100 s each on 8 vCPUs (AMD EPYC, AMD EPYC 9755).", "rev-vdW-DF2 single point of a molecule in our DFT code, with a search for lower electronic states, 6 runs (2 to 5 atoms): 16 to 53 s each on 8 vCPUs (AMD EPYC, Intel Xeon).", "RPBE single point of a molecule in our DFT code, with a search for lower electronic states, 6 runs (2 to 5 atoms): 8 to 28 s each on 8 vCPUs (AMD EPYC, Intel Xeon).", "HSE06-D3(BJ) single point of a molecule in our DFT code, with a search for lower electronic states, 5 runs (2 to 5 atoms): 19 to 60 s each on 8 vCPUs (AMD EPYC, Intel Xeon).", "ωB97M-V single point of a molecule in our DFT code, with a search for lower electronic states, 5 runs (2 to 5 atoms): 66 to 215 s each on 8 vCPUs (AMD EPYC, AMD EPYC 9755).", "HSE06-D3(BJ) single point of a molecule in our DFT code, with a search for lower electronic states (5 atoms): 12 s on one H200.", "ωB97M-V single point of a molecule in our DFT code, with a search for lower electronic states (5 atoms): 14 s on one H200."]}